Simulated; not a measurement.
{"formula": "MoZn13", "space_group": "C2/m", "property": "Bader charges", "method": {"name": "r²SCAN, with Bader's analysis of the density", "program": "our DFT code", "known_error": "In our tests on over 100 crystals, our DFT code's and VASP's mean charges of an element differed by 0.01 e in the median, and by about 0.3 e at most, in perchlorates, where our DFT code's match a calculation with all the electrons."}, "notes": ["Sites are numbered by element in the order of the structure's list, and are given only where an element's atoms differ by 0.05 e or more.", "A Bader charge is not an oxidation state: in a salt it's usually smaller, and in an alloy it also counts how the atoms share the space.", "Our own script averages the atoms' charges, and gives any maximum of the density on a bond between two like atoms of a non-metal or metalloid to those atoms.", "Electrons between the atoms, as in an electride, count as an atom's unless the density has a maximum there."], "values": {"mean_charges_e": {"Mo": -0.01, "Zn": 0.0}, "charges_of_unlike_sites_e": {"Zn1": -0.03, "Zn2": 0.04, "Zn3": -0.14, "Zn4": 0.05, "Zn5": 0.02}, "mean_basin_volumes_Å3": {"Mo": 16.1, "Zn": 14.9}}, "structure": {"cell": {"a": 10.56, "b": 7.752, "c": 5.215, "beta": 100.45}, "sites": [["Mo", "2a", 0, 0, 0], ["Zn", "2c", 0, 0, 0.5], ["Zn", "4i", 0.2339, 0, 0.887], ["Zn", "4i", 0.3795, 0, 0.5396], ["Zn", "8j", 0.0743, 0.2898, 0.8038], ["Zn", "8j", 0.1747, 0.1905, 0.303]], "relaxed_in": "r²SCAN", "starting_structure": "a calculated one from the Open Quantum Materials Database"}, "ground_state": {"method": "r²SCAN", "program": "our DFT code", "energy_above_hull_meV_per_atom": 22, "magnetic_order": "none"}, "run_times": {"this_property": ["Our DFT code, r²SCAN single point with Bader charges (14 atoms, 480 k-points): 40 s on 16 vCPUs (AMD EPYC)."]}}